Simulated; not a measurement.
{"formula": "Fe2Ir", "space_group": "C2/m", "property": "relaxed structure and formation energy", "method": {"name": "r²SCAN", "program": "dft", "known_error": "On magnetic metals in our tests, it missed measured formation enthalpies by 0.08 eV per atom and volumes by 2% on average. Its competing phases and elements may have used any of our builds. Put on one zero, their energies agreed within 0.13 meV per atom in nine of ten, but about one magnetic run in fifty ended in another state."}, "notes": ["A learned potential took the relaxation's first steps, and DFT finished it. No distortion of lower symmetry was looked for, except any that an order of spins or orbitals brings, so the crystal may be unstable against one.", "The values with spin–orbit coupling rest on a further run, with no atom moved and the spins started along c. All the others leave it out.", "The hull is built from a list of measured and predicted phases of these elements, in the same method. Most of those were relaxed by a learned potential and then loosely by DFT, which in a few left the potential's cell as it was.", "In our tests the cohesive energies of 22 transition metals missed by 0.4 eV per atom on average, and a compound carries its elements' errors in proportion.", "The states at the Fermi level are averaged over about 0.1 eV.", "A label such as Fe1 counts that element's sites, in the structure's order.", "The formation energy is relative to ferromagnetic bcc Fe and fcc Ir.", "r²SCAN puts the magnetic metals Cr, Fe and Co too low in energy beside many of their compounds, so one that has been made can seem unstable, most of all where that element is among its competing phases. In our tests, the formation energies of CoSb, Co₂P, Zr₂Co, HfCo₂, FeGe, FeSi and Cr₃Si lay about 0.1 to 0.2 eV per atom above measured ones, but those of Pt's alloys with Cr or Fe (CrPt₃, FePt, FePt₃ and Fe₃Pt) lay about as far below.", "r²SCAN can give a metal moments that are too large, or that the real one lacks, and can choose the wrong order."], "structure": {"cell": {"a": 9.358, "b": 2.888, "c": 6.04, "beta": 108.87}, "sites": [["Fe", "4i", 0.0043, 0, 0.2384], ["Fe", "4i", 0.3348, 0, 0.9231], ["Ir", "4i", 0.3387, 0, 0.4078]], "relaxed_in": "r²SCAN", "before_relaxation": {"source": "a calculated one from the Alexandria database", "space_group": "C2/m", "cell": {"a": 9.16, "b": 2.845, "c": 6.262, "beta": 110.28}, "sites": [["Fe", "4i", 0.0097, 0, 0.2347], ["Fe", "4i", 0.3352, 0, 0.9311], ["Ir", "4i", 0.3399, 0, 0.4049]]}}, "values": {"formation_energy_eV_per_atom": -0.095, "energy_above_hull_meV_per_atom": 81, "cohesive_energy_eV_per_atom": 5.58, "band_gap_eV": 0.0, "states_at_fermi_level_per_eV_per_atom": 0.7, "unenhanced_sommerfeld_coefficient_mJ_per_K2_per_mol_of_atoms": 1.64, "density_g_per_cm3": 13.07, "volume_Å3_per_atom": 12.87, "magnetic_order": "ferromagnetic", "kind_of_order_is_decided_in_this_method": true, "net_moment_μB_per_formula_unit": 6.5, "formation_energy_with_spin_orbit_eV_per_atom": -0.098, "band_gap_with_spin_orbit_eV": 0.0, "states_at_fermi_level_with_spin_orbit_per_eV_per_atom": 0.66, "dimensions_of_bonding": 3, "is_polar": false, "nearest_neighbours_Å": {"Fe–Fe": 2.5, "Fe–Ir": 2.56}, "neighbours": {"Fe1": "7 Fe (4 at 2.50 to 2.51 and 3 at 2.86 to 2.89 Å) and 5 Ir (2 at 2.56, 2 at 2.60 and 1 at 2.96 Å)", "Fe2": "10 Fe (6 at 2.50 to 2.53 and 4 at 2.89 to 3.00 Å) and 3 Ir (2 at 2.57 and 1 at 2.92 Å)", "Ir": "8 Fe at 2.56 to 2.96 Å and 5 Ir (2 at 2.70, 1 at 2.86 and 2 at 2.89 Å)"}, "lowest_mixture_of_other_formulas": [{"formula": "Fe3Ir", "space_group": "P4/mmm", "share_of_atoms": 0.667, "formation_energy_eV_per_atom": -0.164, "structure_is_by_analogy": true}, {"formula": "FeIr", "space_group": "Pm-3m", "share_of_atoms": 0.333, "formation_energy_eV_per_atom": -0.2, "structure_is_by_analogy": true}], "energy_above_that_mixture_meV_per_atom": 81}, "notes_on_the_results": {"notes": ["Another structure of this formula, one from Alexandria in space group Cmcm, lies 61 meV per atom below the crystal. That structure has a formation energy of −0.156 eV per atom and 13.1 Å³ per atom, and is listed with 6 atoms in its primitive cell. On its own mesh of k-points, that structure's gap is zero in r²SCAN."]}, "run_times": {"relaxation_and_ground_state": ["The learned potential PET-OMat, first guess at the structure, which DFT may not use (6 atoms): 9 s on 4 vCPUs (AMD EPYC).", "r²SCAN single point, 11 runs: from 9 s (6 atoms, 441 k-points, light settings) to 19 s (6 atoms, 480 k-points, spin-polarised, light settings) on 4 vCPUs (AMD EPYC), summing to 2.9 min.", "r²SCAN single point, 22 runs (spin-polarised): from 5 s (12 atoms, 240 k-points, light settings) to 18 s (12 atoms, 576 k-points) on 16 vCPUs (AMD EPYC), summing to 4.2 min.", "r²SCAN relaxation, 6 runs (spin-polarised): from 14 s (12 atoms, 324 k-points, 2 steps) to 51 s (12 atoms, 324 k-points, 8 steps) on 16 vCPUs (AMD EPYC), summing to 2.8 min.", "r²SCAN single point with band energies, 2 runs (6 atoms, 1,152 k-points, bands at 399 k-points, spin-polarised): 20 to 22 s each on 16 vCPUs (AMD EPYC).", "r²SCAN single point with density of states (6 atoms, 270 k-points, 2,160-point k-mesh for the density of states, spin-polarised): 14 s on 16 vCPUs (AMD EPYC).", "r²SCAN+SOC single point with density of states (6 atoms, 270 k-points, 2,160-point k-mesh for the density of states): 36 s on 16 vCPUs (AMD EPYC).", "Together these used 2.5 vCPU-hours."]}}